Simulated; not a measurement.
{"formula": "La5O2NS4", "space_group": "C2/m", "property": "Seebeck coefficient against doping and temperature", "of": {"carriers": "holes"}, "method": {"name": "Boltzmann equation at a constant relaxation time, on r²SCAN's bands with spin–orbit coupling", "program": "The DFT code and BoltzTraP2 26.3.1", "known_error": "In our only tests with gaps over 1 eV in r²SCAN, on three oxides and TiCoSb, whose gaps reach 2.2 eV, it fell short of all 14 measured coefficients, typically by a third. Our checks add no k-points between the lines that a note describes, so a value can occasionally be off by several times what they show, above all where many bands cross near an edge, as in a supercell."}, "notes": ["Each mass is that of one parabolic band with as many holes and the same conductivity or Seebeck coefficient.", "While one sign of carrier conducts, the coefficient depends on how the relaxation time changes with energy, and not on its length. The second set of values has scattering in proportion to the density of states, which in doped crystals missed measurements by more, nearly always falling short, and sometimes had the wrong sign.", "The highest power factor is sought among the dopings of 10¹⁷ to 10²¹ per cm³ that give the coefficient the carriers' own sign, and leave the Fermi level within 0.5 eV of the gap.", "Doping only moves the Fermi level in the static crystal's bands, which is crude at 10²¹ per cm³. Phonon drag and polarons are left out, and whether the crystal can be so doped or so heated isn't calculated.", "The remaining notes are on the crystal's structure and ground state.", "The gap in r²SCAN is typically 20 to 30% too narrow, by our tests."], "caution": "Some of these results are doubtful; see the notes after them.", "structure": {"cell": {"a": 15.785, "b": 4.097, "c": 16.789, "beta": 101.03}, "sites": [["La", "4i", 0.0165, 0, 0.1673], ["La", "4i", 0.0777, 0, 0.5933], ["La", "4i", 0.2666, 0, 0.2064], ["La", "4i", 0.3591, 0, 0.5859], ["La", "4i", 0.3756, 0, 0.9755], ["O", "4i", 0.138, 0, 0.0964], ["O", "4i", 0.4966, 0, 0.0857], ["N", "4i", 0.0728, 0, 0.4504], ["S", "4i", 0.1786, 0, 0.9005], ["S", "4i", 0.2869, 0, 0.4057], ["S", "4i", 0.3426, 0, 0.7567], ["S", "4i", 0.453, 0, 0.2835]], "relaxed_in": "r²SCAN", "starting_structure": "a calculated one from the Materials Project"}, "values": {"net_doping_per_cm3": [1e+18, 1e+19, 1e+20, 1e+21], "seebeck_coefficient_microvolt_per_K": {"300 K": [620, 421, 219, 8], "600 K": [649, 450, 249, 22], "900 K": [665, 466, 265, 50]}, "seebeck_coefficient_with_scattering_by_density_of_states_microvolt_per_K": {"300 K": [659, 460, 258, 14], "600 K": [680, 481, 278, 22], "900 K": [683, 484, 282, 38]}, "seebeck_coefficient_by_axis_microvolt_per_K": {"best conducting": {"300 K": [622, 423, 221, 8], "600 K": [650, 451, 250, 18], "900 K": [663, 464, 263, 39]}, "second": {"300 K": [561, 362, 160, 33], "600 K": [622, 424, 228, 141], "900 K": [726, 529, 340, 257]}, "third": {"300 K": [null, null, null, null], "600 K": [null, null, null, null], "900 K": [null, null, null, null]}}, "conductivity_over_relaxation_time_1e18_per_ohm_m_s": {"300 K": [0.012, 0.12, 1.1, 9.2], "600 K": [0.011, 0.11, 1.1, 8.3], "900 K": [0.0099, 0.099, 0.98, 7.2]}, "conductivity_over_relaxation_time_by_axis_1e18_per_ohm_m_s": {"best conducting": {"300 K": [0.034, 0.34, 3.3, 27], "600 K": [0.032, 0.32, 3.1, 24], "900 K": [0.029, 0.29, 2.8, 20]}, "second": {"300 K": [0.0014, 0.014, 0.12, 0.58], "600 K": [0.00091, 0.009, 0.083, 0.7], "900 K": [0.00086, 0.0086, 0.084, 1.1]}, "third": {"300 K": [null, null, null, null], "600 K": [null, null, null, null], "900 K": [null, null, null, null]}}, "undoped_seebeck_coefficient_microvolt_per_K": {"900 K": -13}, "undoped_seebeck_coefficient_with_scattering_by_density_of_states_microvolt_per_K": {"900 K": 80}, "undoped_seebeck_coefficient_by_axis_microvolt_per_K": {"best conducting": {"900 K": 151}, "second": {"900 K": -798}, "third": {"900 K": -1085}}, "undoped_conductivity_over_relaxation_time_1e18_per_ohm_m_s": {"900 K": 0.00014}, "undoped_conductivity_over_relaxation_time_by_axis_1e18_per_ohm_m_s": {"best conducting": {"900 K": 0.00035}, "second": {"900 K": 4.8e-05}, "third": {"900 K": 1.8e-05}}, "undoped_carriers_of_each_sign_per_cm3": {"900 K": 6900000000000000.0}, "fermi_level_below_the_valence_band_top_eV": {"300 K": [-0.14, -0.08, -0.02, 0.19], "600 K": [-0.31, -0.19, -0.06, 0.19], "900 K": [-0.49, -0.31, -0.12, 0.16]}, "conductivity_mass_in_electron_masses": {"300 K": [2.4, 2.4, 2.5, 3.0], "600 K": [2.6, 2.6, 2.6, 3.4], "900 K": [2.8, 2.8, 2.9, 3.9]}, "seebeck_mass_in_electron_masses": {"300 K": [2.7, 2.6, 2.4, null], "600 K": [1.7, 1.7, 1.6, 0.37], "900 K": [1.3, 1.3, 1.2, 0.56]}, "highest_power_factor_over_relaxation_time_1e10_W_per_m_K2_s": {"300 K": 5.7, "600 K": 7.3, "900 K": 7.9}, "doping_at_that_power_factor_per_cm3": {"300 K": 1e+20, "600 K": 2e+20, "900 K": 2e+20}, "seebeck_coefficient_at_that_power_factor_microvolt_per_K": {"300 K": 184, "600 K": 190, "900 K": 192}, "gap_of_these_bands_eV": 1.7}, "ground_state": {"method": "r²SCAN", "program": "dft", "energy_above_hull_meV_per_atom": 3, "magnetic_order": "none"}, "notes_on_the_results": {"notes": ["The bands have a gap of 1.70 eV, against a gap of 1.71 eV without spin–orbit coupling. r²SCAN puts empty f bands too low and filled ones too high, so these results would be unreliable if the narrow f bands of La lay near a band edge, which this calculation doesn't tell.", "The sums count the calculated bands' states within 1.2 eV of the band edges, with BoltzTraP2's limit on the Fermi function's argument (fd._FD_XMAX) set to 60. For the second set, our script finds the mean squared velocity at each energy in bins of 0.005 meV, on up to eight randomly shifted k-meshes.", "BoltzTraP2 interpolated the bands from 449 k-points that symmetry leaves distinct, and misses further points near the edges by about 1 meV. The crystal's lattice planes lie up to 16.5 Å apart, so each k-point near a band edge was put on a line of 16 across the zone, at right angles to those planes. As a check, the sums were repeated with lines of half as many, and with a Fourier series that is smoother from one line to the next, each time with other random shifts. That changes the given tables of Seebeck coefficients and conductivities by 5% or less, with a coefficient's size taken as at least 86 μV/K and at most 500. Any that it changes by over 5%, or doesn't give, is null, as is an axis's coefficient wherever its conductivity is. So is any mass or power factor that rests on one, or itself changes by over 10%, or whose best doping isn't settled. A Seebeck mass is also null where the coefficient is under 10 μV/K in size.", "The undoped values hang on the gap, and the coefficient above all on the assumption that electrons and holes have the same relaxation time. At 900 K the two sets disagree even in its sign, so the bands alone don't settle it. At 900 K they hold only for a perfect crystal, since a real one's defects can outnumber so few carriers. At 300 and 600 K so few carriers cross the gap that they aren't given.", "The values without an axis are for grains of all orientations side by side. In so low a symmetry the axes are the conductivity's principal ones, which are found anew at each doping and temperature. It can conduct under 5% as well along the second and along the third as it does at best, so the coefficient there is of little use."]}, "run_times": {"this_property": ["r²SCAN+SOC single point with band energies, 2 runs (24 atoms, 24 k-points): 44 s (bands at 28 k-points) and 2.5 min (bands at 116 k-points) on 16 vCPUs (AMD EPYC).", "r²SCAN+SOC single point with band energies, 2 runs (24 atoms, 24 k-points): 7.7 min (bands at 175 k-points) and 22 min (bands at 176 k-points) on 16 vCPUs (Intel Xeon).", "BoltzTraP2, band interpolation and Boltzmann transport, 3 runs (24 atoms, 13 bands): from 9 s (229 irreducible k-points) to 25 s (449 irreducible k-points) on 4 vCPUs (AMD EPYC), summing to 58 s.", "Together these used 8.8 vCPU-hours."]}}